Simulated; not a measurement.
{"formula": "YAl3(BO3)4", "space_group": "R32", "property": "band gap", "method": {"name": "HSE06, without phonons or spin–orbit coupling, but for the values that name the coupling", "program": "dft"}, "notes": ["HSE06's band edges were sought on its k-mesh, at points where the ground state's bands lie at or near their edges, and where its own levels pointed to a narrower gap. So a place that symmetry doesn't fix is usually taken from those bands, and is only rough.", "Coordinates of k are in the reciprocal axes of the conventional cell."], "structure": {"cell": {"a": 9.286, "c": 7.224}, "sites": [["Y", "3a", 0, 0, 0], ["Al", "9d", 0.4441, 0, 0], ["B", "3b", 0, 0, 0.5], ["B", "9e", 0.557, 0, 0.5], ["O", "9e", 0.1488, 0, 0.5], ["O", "9e", 0.4087, 0, 0.5], ["O", "18f", 0.0332, 0.816, 0.1881]], "relaxed_in": "r²SCAN", "starting_structure": "a calculated one from the Materials Project"}, "values": {"band_gap_eV": 7.37, "gap_type": "indirect", "valence_top_at": "zone-boundary point k = (0, 1, 0.5)", "conduction_bottom_at": "near k = (0.04, 0, 0.56)", "least_direct_gap_eV": 7.42, "least_direct_gap_at": "near k = (0.25, 0, 0.54)", "band_gap_with_spin_orbit_eV": 7.36}, "measured": ["Measured: optical gap 7.5 eV (ultraviolet transmission cutoff).", "Measured: optical gap 7.29 eV (vacuum-ultraviolet transmission cutoff)."], "ground_state": {"method": "r²SCAN", "program": "dft", "energy_above_hull_meV_per_atom": 0, "band_gap_eV": 6.1, "magnetic_order": "none"}, "notes_on_the_results": {"notes": ["The gap with spin–orbit coupling is HSE06's, less the 0.01 eV that the coupling takes from the gap in r²SCAN on this structure."], "on_the_method": {"known_error": "In our tests on 19 crystals other than halides to which it gave over 6 eV, HSE06 missed the measured gap, mostly an edge of absorption, by 0.65 eV on average, and was usually too narrow."}}, "run_times": {"this_property": ["HSE06 single point with band energies (20 atoms, 28 k-points, bands at 4 k-points): 21 s on 16 vCPUs (AMD EPYC).", "r²SCAN+SOC single point with band energies (20 atoms, 4×4×4 k-mesh, with a search for the band edges): 63 s on 16 vCPUs (AMD EPYC).", "Together these used 22 vCPU-minutes.", "Of these, the runs added for a study of the band edges with spin–orbit coupling used 17 vCPU-minutes."]}}